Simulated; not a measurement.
{"formula": "NaLiZn2Cl6", "space_group": "C2/c", "property": "relaxed structure and formation energy", "method": {"name": "r²SCAN+rVV10", "program": "dft"}, "notes": ["A learned potential took the relaxation's first steps, and DFT finished it. No distortion of lower symmetry was looked for, except any that an order of spins or orbitals brings, so the crystal may be unstable against one.", "The hull is built from a list of measured and predicted phases of these elements, in the same method. Most of those were relaxed by a learned potential and then loosely by DFT, which in a few left the potential's cell as it was.", "A label such as Cl1 counts that element's sites, in the structure's order.", "The formation energy is relative to bcc Na, bcc Li, hcp Zn and Cl₂ molecules.", "Our list of phases has no other structure of this formula, so none was compared.", "The gap of a halide in r²SCAN+rVV10 is typically 25 to 35% too narrow, by our tests."], "caution": "Some of these results are doubtful; see the notes after them.", "structure": {"cell": {"a": 12.234, "b": 11.495, "c": 6.477, "beta": 100.4}, "sites": [["Na", "4e", 0, 0.0928, 0.25], ["Li", "4e", 0, 0.7374, 0.25], ["Zn", "8f", 0.1914, 0.4108, 0.2875], ["Cl", "8f", 0.1216, 0.0936, 0.6429], ["Cl", "8f", 0.1198, 0.2589, 0.0992], ["Cl", "8f", 0.1321, 0.4203, 0.6078]], "relaxed_in": "r²SCAN+rVV10", "before_relaxation": {"source": "a calculated one from the Alexandria database", "space_group": "C2/c", "cell": {"a": 12.892, "b": 12.185, "c": 6.902, "beta": 107.79}, "sites": [["Na", "4e", 0, 0.1067, 0.25], ["Li", "4e", 0, 0.7761, 0.25], ["Zn", "8f", 0.1958, 0.4164, 0.2347], ["Cl", "8f", 0.1172, 0.0841, 0.6577], ["Cl", "8f", 0.1193, 0.2575, 0.0884], ["Cl", "8f", 0.1381, 0.4342, 0.5231]]}}, "values": {"formation_energy_eV_per_atom": -1.701, "energy_above_hull_meV_per_atom": 14, "cohesive_energy_eV_per_atom": 3.1, "band_gap_eV": 4.67, "gap_is_direct": true, "least_direct_gap_eV": 4.67, "density_g_per_cm3": 2.77, "volume_Å3_per_atom": 22.4, "magnetic_order": "none", "dimensions_of_bonding": 3, "is_polar": false, "nearest_neighbours_Å": {"Zn–Cl": 2.22, "Li–Cl": 2.46, "Na–Cl": 2.7}, "neighbours": {"Na": "6 Cl (2 at 2.70, 2 at 2.71 and 2 at 2.77 Å) [NaCl₆ octahedron, angles 79 to 96°]", "Li": "6 Cl (2 at 2.46, 2 at 2.62 and 2 at 2.70 Å) [LiCl₆ octahedron, angles 84 to 96°]", "Zn": "4 Cl at 2.22 to 2.32 Å [ZnCl₄ tetrahedron]", "Cl1": "1 Zn at 2.25 Å, 1 Li at 2.62 Å and 2 Na at 2.71 and 2.77 Å", "Cl2": "1 Zn at 2.22 Å, 1 Li at 2.46 Å and 1 Na at 2.70 Å", "Cl3": "2 Zn at 2.31 and 2.32 Å (112° apart) and 1 Li at 2.70 Å"}, "shortest_distances_of_other_pairs_Å": {"Na–Li": 3.78, "Zn–Zn": 3.83, "Na–Na": 3.88}, "lowest_mixture_of_other_formulas": [{"formula": "Li2ZnCl4", "space_group": "Fd-3m", "share_of_atoms": 0.35, "formation_energy_eV_per_atom": -1.831, "structure_is_from": "the Materials Project"}, {"formula": "Na2ZnCl4", "space_group": "Pnma", "share_of_atoms": 0.35, "formation_energy_eV_per_atom": -1.849, "structure_is_from": "the Materials Project"}, {"formula": "ZnCl2", "space_group": "P4_2/nmc", "share_of_atoms": 0.3, "formation_energy_eV_per_atom": -1.424, "structure_is_from": "the Materials Project"}], "energy_above_that_mixture_meV_per_atom": 14}, "notes_on_the_results": {"notes": ["The crystal's relaxation moved far from the starting structure.", "Through its 6 Cl, Na shares edges with 2 Na and 3 Li, and corners with 6 Zn. Through its 6 Cl, Li shares edges with 3 Na, and corners with 8 Zn. Through its 4 Cl, Zn shares corners with 3 Na, 4 Li and 2 Zn (Zn–Cl–Zn 112°).", "No moments survive from a start with parallel spins.", "The band gap is direct, at Γ."], "on_the_method": {"known_error": "On compounds with a large volume per atom in our tests, it missed measured formation enthalpies by 0.06 eV per atom and volumes by 1.7% on average. Its competing phases and elements may have used any of our builds. Put on one zero, their energies agreed within 0.13 meV per atom in nine of ten, but about one magnetic run in fifty ended in another state."}}, "run_times": {"relaxation_and_ground_state": ["The learned potential PET-MAD, first guess at the structure, which DFT may not use (20 atoms): 14 s on 4 vCPUs (AMD EPYC).", "r²SCAN+rVV10 single point, 2 runs (20 atoms): 14 s (90 k-points) and 15 s (24 k-points, spin-polarised) on 16 vCPUs (Intel Xeon).", "r²SCAN+rVV10 relaxation, 2 runs (20 atoms, 24 k-points): 10 s (2 steps) and 15 s (8 steps) on 16 vCPUs (Intel Xeon).", "r²SCAN+rVV10 single point with band energies, 2 runs (20 atoms, 24 k-points): 8 s (bands at 11 k-points) and 27 s (bands at 80 k-points) on 16 vCPUs (Intel Xeon).", "Together these used 25 vCPU-minutes."]}}